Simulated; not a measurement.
{"formula": "CaZrSi2O7", "space_group": "C2", "property": "point defect", "of": {"defect": "Si on Zr's site"}, "method": {"name": "r²SCAN supercell at one k-point, searched from several starting structures in PBEsol, corrected for its size, and set against HSE06's band edges", "program": "VASP 6.6.1, with our DFT code for the band edges and the permittivity, and pydefect 0.10.1 for the correction", "known_error": "This sort of defect wasn't checked systematically, but donors' levels deeper than 0.1 eV were 0.4 eV from measured ones on average, and anion vacancies' 0.6 eV; formation energies were 0.5 eV off for Schottky and Frenkel pairs, nearly all in halides, and a like calculation of neutral oxygen vacancies was 0.8 eV off."}, "notes": ["Charges from +4 to −2 were calculated, in a supercell of 88 atoms whose images lie 10.5 Å apart. There, at one mean-value k-point, away from Γ, VASP relaxed 25 defect structures with PBEsol, and then, with r²SCAN, the best at each charge that the defect held. A relaxation stops, often at its first step in the second functional, once it is predicted to gain under 4 meV more in the first or 8 meV in the second, and that gain is counted. One that runs out of steps may have up to 50 meV left. The size correction (after Kumagai and Oba) uses a static permittivity of 8.8 to 15.3 by axis.", "An electron that might trap itself beside it wasn't sought. Only the nearest neighbours are listed, so longer bonds may be left out.", "The remaining notes are on the crystal's structure and ground state.", "The gap in r²SCAN is typically 20 to 30% too narrow, by our tests."], "caution": "Some of these results are doubtful; see the notes after them.", "values": {"stable_charges": null, "transition_levels": null, "formation_energy_with_fermi_level_at_valence_band_top_eV": null, "formation_energy_with_fermi_level_in_mid_gap_eV": null}, "structure": {"cell": {"a": 6.855, "b": 8.675, "c": 4.69, "beta": 101.52}, "sites": [["Ca", "2a", 0, 0, 0], ["Zr", "2a", 0, 0.6084, 0], ["Si", "4c", 0.2132, 0.2858, 0.4186], ["O", "2b", 0, 0.2338, 0.5], ["O", "4c", 0.1247, 0.7929, 0.2802], ["O", "4c", 0.1909, 0.4469, 0.2366], ["O", "4c", 0.235, 0.6464, 0.7872]], "relaxed_in": "r²SCAN", "starting_structure": "a measured one from the Crystallography Open Database"}, "ground_state": {"method": "r²SCAN", "program": "our DFT code", "energy_above_hull_meV_per_atom": 9, "magnetic_order": "none"}, "notes_on_the_results": {"notes": ["The band edges are HSE06's, by our DFT code, 6.6 eV apart. Aligned by the mean electrostatic potential, HSE06's valence-band top lies 0.82 eV below r²SCAN's, and its conduction-band bottom 0.42 eV above r²SCAN's, whose gap is 5.36 eV with the supercell's settings. Unless it is said below, a deep level stays put while those edges move, so its depth changes by that edge's shift.", "The defect's levels aren't settled, since at a charge of −2 the whole cell rearranged. Started from the same rearrangement, the perfect supercell gains nothing that matters in PBEsol, so the rearrangement is the defect's own, and reaches too far for this cell.", "The study goes on without counting those runs of the defect, so none of the numbers below is settled. That leaves no calculated state at a charge of −2, though one there may be stable. It may lie far lower, so any formation energy below may be far too high, and any charge beyond those that were calculated is a guess. As the Fermi level rises through the gap, the defect's charge goes from +3 to +1, then 0. (+3/+1) isn't settled: it comes out 0.38 eV above the valence-band top and 6.21 eV below the conduction-band bottom, but would move towards the trapped hole's level by as much as that one is too deep, divided by its change of charge. The crossing (+3/0) doesn't depend on that, and lies 0.76 eV above the valence-band top. (+1/0) lies 1.53 eV above the valence-band top and 5.07 eV below the conduction-band bottom: its hole traps itself on a single O (one with 1 Ca and 2 Si neighbours). That comes from the closed shell's own orbital, counted from the band edge, which avoids the self-interaction that spreads such a carrier. This level moves with that edge, so HSE06's shift is no part of its depth. This study doesn't try the perfect crystal, which may trap a hole as deeply by itself.", "At a charge of 0, it has 6 O at 1.82 to 1.89 Å, where Zr had 6 O at 2.08 to 2.14 Å. At a charge of +3, with one unpaired electron and 93% of the atoms' spin on two O, it has 6 O at 1.67 to 1.88 Å, where Zr had 6 O at 2.08 to 2.14 Å, and lies 0.5 Å off the site, and one Si atom has moved 1.2 Å away from the defect's site, and two O have formed a bond of 1.38 Å. At a charge of +1 the defect has the trapped hole. 84% of its orbital is on one O. The O's 2 bonds to Si, of 1.65 to 1.83 Å, lengthen by between 0.03 and 0.79 Å, and its bond to Ca, of 2.80 Å, shortens by 0.21 Å. The O moves 0.45 Å relative to those neighbours. A bond breaks between one O and one Si, which part from 1.83 to 2.62 Å.", "Formation energy, not settled: 2.12 eV with the Fermi level in mid-gap (−0.16 eV at the valence-band top and 2.12 eV at the conduction-band bottom), under the conditions of growth that favour the defect most, with chemical potentials, counted from the elements at 0 K, of 0.00 eV for Si and −2.40 eV for Zr, in equilibrium with solid ZrSiO₄ from the Materials Project and solid SiO₂ from the Materials Project. Under the conditions that favour it least, it costs 0.48 eV more. Where the energy is below zero, the defect would form until it had moved the Fermi level. These energies put the crystal 9 meV per atom above its competing phases of other formulas, which is within the functional's error, so it is taken as level with them, which narrows the chemical potentials' range or fixes them.", "At a charge of +1 the defect can capture an electron from the conduction-band bottom, which frees 5.07 eV. Its luminescence isn't settled, since its levels aren't, so these numbers are only for information. The atoms then move, by 4.7 amu^½ Å in mass-weighted distance, and give 1.74 eV to phonons, so the emission peaks at 3.33 eV. Of that relaxation, 0.41 eV is the correction for the cell's size, mostly for the ions' polarisation beyond it. The motion and its forces are only those within the cell. By the forces that set off that motion, the phonons' mean energy is 66 meV, and so the Huang–Rhys factor is 26. That makes the band 0.80 eV wide at half its height in the cold, and 0.86 eV at 300 K. The two states' parabolas cross 1.6 eV up, which is the classical barrier to capture without light. Any error in HSE06's gap passes into these energies.", "At a charge of −2 at least one starting structure didn't settle, or rearranged the whole cell, and is left out.", "These further numbers aren't settled. A state at a charge of −2 isn't counted, since the whole cell rearranged. If it is counted, then by r²SCAN's own states, at +4, +3, +2, +1, 0 and −2, without the trapped one, (0/−2) lies 0.82 eV below the conduction-band bottom."]}, "run_times": {"this_property": ["Our DFT code, r²SCAN single point (11 atoms, 75 k-points): 9 s on 4 vCPUs (AMD EPYC).", "Our DFT code, HSE06 single point with band energies (11 atoms, 36 k-points, bands at 3 k-points): 34 s on 16 vCPUs (AMD EPYC).", "Our DFT code, r²SCAN single point with band energies (11 atoms, 144 k-points, bands at 4 k-points): 11 s on 4 vCPUs (AMD EPYC).", "Our DFT code, r²SCAN DFPT Γ-point phonons, permittivity and Born charges with their ground state (11 atoms, 75 k-points, further k-points of its own for the field's response): 24 s on 16 vCPUs (AMD EPYC).", "pydefect, finite-size charge corrections, 32 runs: 2 to 6 s each on 4 vCPUs (AMD EPYC), summing to 81 s.", "Its runs, timed or not, include those on the perfect crystal, and any on an element, but not those behind its hull of competing phases."]}}